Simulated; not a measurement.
{"formula": "Pt5SnP", "space_group": "P4/mmm", "property": "plasma frequency and Fermi velocity", "method": {"name": "r²SCAN", "program": "The DFT code and BoltzTraP2 26.3.1", "known_error": "In our tests on 28 metals, its plasma frequencies missed the measured ones by 13% in the median and were mostly too high, most of all in the magnets Fe and FeSn, at 1.7 and 2.6 times the measured."}, "notes": ["BoltzTraP2 interpolated the bands from 440 irreducible k-points. The sums over the Fermi surface are at 300 K, without spin–orbit coupling. The plasma frequency is Drude's, unscreened. All electrons are taken to have one mean free path λ, which isn't calculated. Correlations that make electrons heavier are left out."], "structure": {"cell": {"a": 3.955, "c": 7.109}, "sites": [["Pt", "1a", 0, 0, 0], ["Pt", "4i", 0, 0.5, 0.2997], ["Sn", "1c", 0.5, 0.5, 0], ["P", "1b", 0, 0, 0.5]], "relaxed_in": "r²SCAN", "starting_structure": "a calculated one from the Materials Project"}, "values": {"plasma_frequency_eV": 4.16, "rms_fermi_velocity_1e5_m_per_s": 5.61, "resistivity_times_mean_free_path_1e-16_ohm_m2": 17.1, "lowest_plasma_frequency_eV": 3.88, "highest_plasma_frequency_eV": 4.68, "resistivity_times_mean_free_path_along_best_axis_1e-16_ohm_m2": 13.3, "resistivity_times_mean_free_path_along_worst_axis_1e-16_ohm_m2": 19.9}, "ground_state": {"method": "r²SCAN", "program": "dft", "energy_above_hull_meV_per_atom": 19, "magnetic_order": "none"}, "notes_on_the_results": {"notes": ["The plasma frequency is 3.88 eV in the ab plane and 4.68 along c, with a root mean square of 4.16.", "The resistivity times λ is 19.9 × 10⁻¹⁶ Ω m² in the ab plane and 13.3 along c, with a harmonic mean of 17.1."]}, "run_times": {"this_property": ["r²SCAN single point with band energies, 2 runs (7 atoms, 384 k-points): 16 s (bands at 75 k-points) and 25 s (bands at 192 k-points) on 4 vCPUs (Intel Xeon).", "r²SCAN single point with band energies, 3 runs (7 atoms, 384 k-points): from 6 s to 12 s (both of those: bands at 320 k-points) on 16 vCPUs, summing to 28 s.", "BoltzTraP2, band interpolation and Boltzmann transport, 3 runs (7 atoms, 7 bands): from 7 s (75 irreducible k-points) to 10 s (192 irreducible k-points) on 4 vCPUs (AMD EPYC), summing to 25 s.", "Together these used 12 vCPU-minutes."]}}